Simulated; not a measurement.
{"formula": "TiTa5Ir2", "space_group": "P-4m2", "property": "electron–phonon coupling and superconductivity", "method": {"name": "Harmonic phonons and their coupling to the electrons by linear response in PBEsol, with spin–orbit coupling, and then the isotropic Eliashberg equations, with an assumed μ* of 0.13, the conventional value (arXiv:cond-mat/9604124), which we take at the phonons' root mean square energy", "program": "dft", "known_error": "In our tests on 11 heavy superconductors it gave 0.4 to 3.4 times the measured transition temperatures, and typically 0.8 times."}, "notes": ["The mesh of phonons stands for a supercell 15 Å wide. The electrons' smearing of 0.4 eV, with which the phonons were calculated, can hide a weak charge-density wave. For the sums over the Fermi surface, the phonons and their coupling were interpolated onto a much denser mesh.", "A transition temperature of zero means that none was found down to 0.1 K.", "It's in PBEsol since we don't run r²SCAN's linear response with spin–orbit coupling."], "caution": "Some of these results are doubtful; see the notes after them.", "values": {"electron_phonon_coupling_lambda": 0.32, "lambda_by_the_element_that_moves": {"Ti": 0.04, "Ta": 0.2, "Ir": 0.08}, "three_lowest_branches_share_of_lambda_percent": 12, "most_strongly_coupled_share_of_the_zone_that_gives_half_of_lambda_percent": 46, "superconducting_temperature_K": 0.0, "superconducting_temperature_at_other_mu_star_K": {"0.10": 0.15, "0.16": 0}, "superconducting_temperature_anisotropic_K": 0.0, "sommerfeld_coefficient_with_phonon_enhancement_mJ_per_K2_per_mol_of_formula_units": 14, "states_of_both_spins_at_fermi_level_per_eV_per_atom": 0.56, "plasma_energy_eV": 3.7, "root_mean_square_fermi_speed_1e6_m_per_s": 0.4, "coupling_weighted_logarithmic_mean_phonon_energy_meV": 17, "coupling_weighted_root_mean_square_phonon_energy_meV": 20, "lambda_times_mean_square_phonon_energy_meV2": 130, "phonon_energy_below_which_half_of_lambda_lies_meV": 16, "highest_phonon_energy_meV": 43}, "structure": {"cell": {"a": 5.128, "c": 5.084}, "sites": [["Ti", "1a", 0, 0, 0], ["Ta", "1d", 0, 0, 0.5], ["Ta", "4k", 0.2501, 0.5, 0.2471], ["Ir", "2g", 0, 0.5, 0.749]], "relaxed_in": "r²SCAN", "starting_structure": "a calculated one from the Open Quantum Materials Database"}, "ground_state": {"method": "r²SCAN", "program": "dft", "energy_above_hull_meV_per_atom": 0, "magnetic_order": "none"}, "notes_on_the_results": {"notes": ["The values aren't for the structure given, but for the one to which it relaxes again in PBEsol without spin–orbit coupling, where its volume is 1.6% smaller.", "With an eighth of the points on the mesh for the Fermi surface, λ comes out within 1%. The full mesh's density of states is within 3% of the converged one. The phonons' own mesh wasn't refined. The phonons were calculated directly at none of the wavevectors that would double the primitive cell, so an instability there could be missed."]}, "run_times": {"this_property": ["PBEsol single point, 2 runs (8 atoms): 8 s (5×5×5 k-mesh) and 22 s (640 k-points) on 4 vCPUs (Intel Xeon).", "PBEsol relaxation (8 atoms, 250 k-points, 5 steps): 24 s on 4 vCPUs (Intel Xeon).", "PBEsol+SOC DFPT electron–phonon coupling with its ground state, Boltzmann resistivity and Eliashberg equations (8 atoms, 6×6×6 k-mesh, 3×3×3 q-mesh, 16×16×16 fine k- and q-mesh): 15 min on 60 vCPUs (AMD EPYC).", "Together these used 15 vCPU-hours."]}}